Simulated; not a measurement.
{"formula": "Mg6Cu7", "space_group": "R-3m", "property": "Bader charges", "method": {"name": "r²SCAN, with Bader's analysis of the density", "program": "our DFT code", "known_error": "In our tests on over 100 crystals, our DFT code's and VASP's mean charges of an element differed by 0.01 e in the median, and by about 0.3 e at most, in perchlorates, where our DFT code's match a calculation with all the electrons."}, "notes": ["Sites are numbered by element in the order of the structure's list, and are given only where an element's atoms differ by 0.05 e or more.", "A Bader charge is not an oxidation state: in a salt it's usually smaller, and in an alloy it also counts how the atoms share the space.", "Our own script averages the atoms' charges, and gives any maximum of the density on a bond between two like atoms of a non-metal or metalloid to those atoms.", "Electrons between the atoms, as in an electride, count as an atom's unless the density has a maximum there."], "values": {"mean_charges_e": {"Mg": 1.44, "Cu": -1.17}, "charges_of_unlike_sites_e": {"Mg1": 1.42, "Mg2": 1.55, "Mg3": 1.34, "Cu1": -0.74, "Cu2": -1.24}, "mean_basin_volumes_Å3": {"Mg": 7.1, "Cu": 21.4}, "electrons_outside_the_atoms_per_formula_unit": 0.43}, "structure": {"cell": {"a": 5.005, "c": 27.159}, "sites": [["Mg", "6c", 0, 0, 0.1674], ["Mg", "6c", 0, 0, 0.3455], ["Mg", "6c", 0, 0, 0.4484], ["Cu", "3a", 0, 0, 0], ["Cu", "18h", 0.1662, 0.8338, 0.7418]], "relaxed_in": "r²SCAN", "starting_structure": "a calculated one from the Alexandria database"}, "ground_state": {"method": "r²SCAN", "program": "our DFT code", "energy_above_hull_meV_per_atom": 16, "magnetic_order": "none"}, "notes_on_the_results": {"notes": ["The density has maxima away from the nuclei, whose 0.43 electrons per formula unit belong to no atom."]}, "run_times": {"this_property": ["Our DFT code, r²SCAN single point with Bader charges (13 atoms, 500 k-points): 36 s on 4 vCPUs (AMD EPYC)."]}}